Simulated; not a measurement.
{"formula": "Nb3SiB", "space_group": "Cmcm", "property": "plasma frequency and Fermi velocity", "method": {"name": "r²SCAN", "program": "The DFT code and BoltzTraP2 26.3.1", "known_error": "In our tests on 28 metals, its plasma frequencies missed the measured ones by 13% in the median and were mostly too high, most of all in the magnets Fe and FeSn, at 1.7 and 2.6 times the measured."}, "notes": ["BoltzTraP2 interpolated the bands from 1572 irreducible k-points. The sums over the Fermi surface are at 300 K, without spin–orbit coupling. The plasma frequency is Drude's, unscreened. All electrons are taken to have one mean free path λ, which isn't calculated. Correlations that make electrons heavier are left out."], "structure": {"cell": {"a": 3.399, "b": 10.356, "c": 8.471}, "sites": [["Nb", "4c", 0, 0.058, 0.25], ["Nb", "8f", 0, 0.3608, 0.0563], ["Si", "4c", 0, 0.7481, 0.25], ["B", "4a", 0, 0, 0]], "relaxed_in": "r²SCAN", "starting_structure": "a calculated one from the Open Quantum Materials Database"}, "values": {"plasma_frequency_eV": 2.92, "rms_fermi_velocity_1e5_m_per_s": 4.02, "resistivity_times_mean_free_path_1e-16_ohm_m2": 25.0, "lowest_plasma_frequency_eV": 2.77, "highest_plasma_frequency_eV": 2.99, "resistivity_times_mean_free_path_along_best_axis_1e-16_ohm_m2": 24.0, "resistivity_times_mean_free_path_along_worst_axis_1e-16_ohm_m2": 27.1}, "ground_state": {"method": "r²SCAN", "program": "dft", "energy_above_hull_meV_per_atom": 105, "magnetic_order": "none"}, "notes_on_the_results": {"notes": ["The plasma frequency is 2.99 eV along a, 2.98 along b and 2.77 along c, with a root mean square of 2.92. On their own k-mesh, these sums have 0.30 states per eV and atom at the Fermi level.", "The resistivity times λ is 24.0 × 10⁻¹⁶ Ω m² along a, 24.1 along b and 27.1 along c, with a harmonic mean of 25.0."]}, "run_times": {"this_property": ["r²SCAN single point with band energies, 7 runs (10 atoms, 288 k-points): from 10 s (bands at 258 k-points) to 34 s (bands at 1,572 k-points) on 16 vCPUs (Intel Xeon), summing to 2.4 min.", "BoltzTraP2, band interpolation and Boltzmann transport, 4 runs (10 atoms, 7 bands): from 4 s (114 irreducible k-points) to 14 s (1,572 irreducible k-points) on 4 vCPUs (AMD EPYC), summing to 28 s.", "Together these used 40 vCPU-minutes."]}}